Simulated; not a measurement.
{"formula": "RhClF8", "space_group": "P-1", "property": "relaxed structure and formation energy", "method": {"name": "r²SCAN+rVV10", "program": "dft", "known_error": "On crystals of molecules or chains in our tests, it missed measured formation enthalpies by 0.07 eV per atom and volumes by 3% on average; but in 131 F-rich crystals, r²SCAN+rVV10, mostly without a U, made every volume smaller than the measured one, by 6% on average. Its competing phases and elements may have used any of our builds. Put on one zero, their energies agreed within 0.13 meV per atom in nine of ten, but about one magnetic run in fifty ended in another state."}, "notes": ["DFT took every step of the relaxation. No distortion of lower symmetry was looked for, except any that an order of spins or orbitals brings, so the crystal may be unstable against one.", "The hull is built from a list of measured and predicted phases of these elements, in the same method. Most of those were relaxed by a learned potential and then loosely by DFT, which in a few left the potential's cell as it was.", "In our tests the cohesive energies of 22 transition metals missed by 0.4 eV per atom on average, and a compound carries its elements' errors in proportion.", "The cohesive energy is relative to free atoms, and not to free molecules.", "A label such as Rh1 counts that element's sites, in the structure's order.", "The formation energy is relative to fcc Rh, Cl₂ molecules and F₂ molecules.", "Its gap is called direct or indirect in the zone of the magnetic cell, which is twice as large as the crystal's primitive cell and folds its bands.", "Without a U, the gap in r²SCAN+rVV10 of a compound with moments on an open d shell can be several times too narrow.", "The calculation leaves out spin–orbit coupling, which is strong on Rh, and can change or remove the moments, and with them the order and any gap.", "r²SCAN+rVV10 can choose the wrong magnetic order, or give one to a crystal that really has none."], "caution": "Some of these results are doubtful; see the notes after them.", "structure": {"cell": {"a": 5.287, "b": 5.377, "c": 9.739, "alpha": 80.6, "beta": 78.12, "gamma": 87.87}, "sites": [["Rh", "1a", 0, 0, 0], ["Rh", "1b", 0, 0, 0.5], ["Cl", "2i", 0.3162, 0.6133, 0.2477], ["F", "2i", 0.1083, 0.6696, 0.0712], ["F", "2i", -0.0202, 0.7357, 0.3934], ["F", "2i", 0.2178, 0.1346, 0.0968], ["F", "2i", 0.1378, 0.7782, 0.6282], ["F", "2i", 0.3281, 0.0833, 0.3894], ["F", "2i", 0.2681, 1.0165, 0.8456], ["F", "2i", 0.5358, 0.4213, 0.6229], ["F", "2i", 0.4507, 0.4937, 0.8598]], "relaxed_in": "r²SCAN+rVV10", "before_relaxation": {"source": "a guess, made by putting other elements into another crystal's structure, and relaxing or resizing it with learned potentials", "space_group": "P-1", "cell": {"a": 5.361, "b": 5.54, "c": 10.083, "alpha": 88, "beta": 88.37, "gamma": 86.59}, "sites": [["Rh", "1a", 0, 0, 0], ["Rh", "1b", 0, 0, 0.5], ["Cl", "2i", 0.3264, 0.6387, 0.252], ["F", "2i", 0.0318, 0.7148, 0.1141], ["F", "2i", 0.0954, 0.6927, 0.4245], ["F", "2i", 0.1516, 0.1713, 0.1267], ["F", "2i", 0.1737, 0.9078, 0.6505], ["F", "2i", 0.2849, 0.1275, 0.4247], ["F", "2i", 0.3092, 0.9226, 0.9227], ["F", "2i", 0.4505, 0.4274, 0.6465], ["F", "2i", 0.4969, 0.4201, 0.8761]]}}, "values": {"formation_energy_eV_per_atom": -1.247, "energy_above_hull_meV_per_atom": 0, "cohesive_energy_eV_per_atom": 2.67, "band_gap_eV": 0.4, "gap_is_direct": false, "least_direct_gap_eV": 0.42, "density_g_per_cm3": 3.61, "volume_Å3_per_atom": 13.36, "magnetic_order": "antiferromagnetic", "kind_of_order_is_decided_in_this_method": true, "net_moment_μB_per_formula_unit": 0.0, "dimensions_of_bonding": 0, "is_polar": false, "nearest_neighbours_Å": {"Cl–F": 1.6, "Rh–F": 1.83}, "neighbours": {"Rh1 and Rh2": "6 F at 1.83 to 1.91 Å [RhF₆ octahedron]", "Cl": "4 F (2 at 1.60, 1 at 2.19 and 1 at 2.20 Å, the nearest two 95° apart)", "F1 and F2": "1 Rh at 1.91 Å and 1 Cl at 2.19 to 2.20 Å (Rh–F–Cl 120 to 122°)", "F3, F4, F5 and F6": "1 Rh at 1.83 to 1.87 Å", "F7 and F8": "1 Cl at 1.60 Å"}, "lowest_mixture_of_other_formulas": [{"formula": "RhF5", "space_group": "P2_1/c", "share_of_atoms": 0.6, "formation_energy_eV_per_atom": -1.552, "structure_is_from": "the Materials Project"}, {"formula": "ClF3", "space_group": "Pnma", "share_of_atoms": 0.4, "formation_energy_eV_per_atom": -0.734, "structure_is_from": "the Materials Project"}], "energy_above_that_mixture_meV_per_atom": -22}, "notes_on_the_results": {"notes": ["The crystal's relaxation moved far from the starting structure.", "Through its 6 F, each Rh shares corners with 2 Cl. Through its 4 F, Cl shares corners with 2 Rh.", "The strongest bonds, judged by their lengths, form separate RhF₆ and ClF₂ groups, and the shortest contact between those is Cl–F at 2.19 Å.", "Started from a learned potential's guess instead, DFT relaxes the crystal into another form, which isn't clearly lower."]}, "run_times": {"relaxation_and_ground_state": ["The learned potential PET-MAD, first guess at the structure, which DFT may not use (20 atoms): 15 s on 4 vCPUs (AMD EPYC).", "r²SCAN+rVV10 single point, 45 runs: from 6 s (20 atoms, 50 k-points, light settings) to 74 s (40 atoms, 24 k-points, spin-polarised, light settings) on 16 vCPUs, summing to 21 min.", "r²SCAN+rVV10 relaxation, 13 runs (spin-polarised): from 14 s (20 atoms, 64 k-points, 2 steps) to 8.7 min (20 atoms, 90 k-points, 18 steps) on 16 vCPUs (Intel Xeon), summing to 22 min.", "r²SCAN+rVV10 single point with band energies, 2 runs (40 atoms, 96 k-points, spin-polarised): 58 s (bands at 14 k-points) and 5.1 min (bands at 155 k-points) on 16 vCPUs (Intel Xeon).", "Together these used 13 vCPU-hours."]}}